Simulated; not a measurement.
{"formula": "Sr2Zn2O2SeS", "space_group": "P3m1", "property": "point defect", "of": {"defect": "Pr on Sr's site", "site": ["Sr", "1a", 0, 0, 0]}, "method": {"name": "HSE06 supercell at one k-point, with the atoms held where r²SCAN left them after a search in PBEsol, and corrected for its size, with the 4f electrons of Pr held in the core, as many as Pr³⁺ has", "program": "VASP 6.6.1, with our DFT code for the band gap and the permittivities, and pydefect 0.10.1 for the correction", "known_error": "This sort of defect wasn't checked systematically, but donors' levels deeper than 0.1 eV were 0.3 eV from measured ones on average, and anion vacancies' 0.5 eV; any level at which the 4f shell of Pr gains or loses an electron is missing, and so is any charge that needs one."}, "notes": ["Charges from +1 to −1 were calculated, in a supercell of 56 atoms whose images lie 10.5 Å apart. There, at one mean-value k-point, away from Γ, VASP relaxed eleven defect structures with PBEsol, and then, with r²SCAN, the best at each charge that the defect held. A relaxation stops, often at its first step in the second functional, once it is predicted to gain under 4 meV more in the first or 8 meV in the second, and that gain is counted. One that runs out of steps may have up to 50 meV left. The size correction (after Kumagai and Oba) uses a static permittivity of 9.2 to 10.9 by axis. Of two sites it is on the one that is lowest at a charge of +1, by 0.01 eV in PBEsol. Its other charges were started only there, and on another site its levels may differ.", "Only the nearest neighbours are listed, so longer bonds may be left out.", "The remaining notes are on the crystal's structure and ground state.", "The gap in r²SCAN is typically 20 to 30% too narrow, by our tests."], "caution": "Some of these results are doubtful; see the notes after them.", "values": {"host_band_gap_eV": 3.1, "stable_charges": [1, 0], "transition_levels": [{"charges": "+1/0", "above_valence_band_eV": 3.07, "below_conduction_band_eV": 0.03, "kind": "shallow donor"}]}, "structure": {"cell": {"a": 3.968, "c": 11.684}, "sites": [["Sr", "1a", 0, 0, 0], ["Sr", "1b", "1/3", "2/3", 0.4887], ["Zn", "1c", "2/3", "1/3", 0.2643], ["Zn", "1c", "2/3", "1/3", 0.7754], ["O", "1c", "2/3", "1/3", 0.4257], ["O", "1c", "2/3", "1/3", 0.9369], ["Se", "1a", 0, 0, 0.6931], ["S", "1b", "1/3", "2/3", 0.1945]], "relaxed_in": "r²SCAN", "starting_structure": "a calculated one from the Open Quantum Materials Database"}, "ground_state": {"method": "r²SCAN", "program": "our DFT code", "energy_above_hull_meV_per_atom": 3, "magnetic_order": "none"}, "notes_on_the_results": {"notes": ["VASP then ran HSE06 on two of the defect's structures and on the perfect cell, with the atoms held. Those are the states that were stable in r²SCAN or might become so, and the hybrid hasn't tested any other charge. The valence-band top is the perfect cell's highest level, moved by r²SCAN's step from its k-point to the true top, and the gap of 3.1 eV is HSE06's by our DFT code.", "As the Fermi level rises through the gap, the defect's charge goes from +1 to 0. (+1/0) is shallow: no deeper state of its electron was found, and a hydrogen-like model with a calculated band mass of 0.27 free-electron masses binds it by roughly 0.034 eV. No negative state was found to be stable in the gap.", "Counting from the valence-band top, the study from r²SCAN's energies, in the same gap, has (+1/0) shallow, about 0.034 eV from the conduction-band bottom by a hydrogen-like model.", "At a charge of +1, it has 3 O at 2.28 Å and 3 S at 3.19 Å, where Sr had 3 O at 2.41 Å and 3 S at 3.23 Å.", "In HSE06 some of the charge is in a band at a charge of 0, so that state is left out.", "The 4f electrons of Pr are held in the core, so any band edge, level or trapping that they would bring is left out. At a charge of −1 the extra electrons spread widely from each of the search's usual starting structures that settled in PBEsol, whose conduction band lies too low. So three distorted starting structures were relaxed again at a k-point where that band lies 0.79 eV higher. The lowest structure that kept those electrons localised was relaxed in r²SCAN at the usual k-point, and kept them there too.", "These further numbers aren't settled. A state at a charge of 0 isn't counted, since some of the charge is in a band. If it is counted, then by HSE06's own states, at +1 and 0, (+1/0) lies 0.42 eV inside the conduction band. The energy of so spread an electron depends on the cell. At its one k-point, the perfect crystal's lowest empty level lies 0.75 eV above the conduction-band bottom, and the electron gains up to 0.12 eV by exchange with itself.", "A shallow level's depth isn't the hybrid's own, since the model takes its mass and permittivity from the study in r²SCAN. HSE06 often makes so wide a gap too narrow, by a few tenths of an eV or, in the widest, by over 2 eV, so levels may lie further from one edge or both than is given, and one just inside the true gap may be missed."]}, "run_times": {"this_property": ["Our DFT code, r²SCAN single point (8 atoms, 72 k-points): 7 s on 4 vCPUs (AMD EPYC).", "Our DFT code, HSE06 single point (8 atoms, 72 k-points): 36 s on 16 vCPUs (AMD EPYC).", "Our DFT code, r²SCAN single point with band energies (8 atoms, 144 k-points, bands at 4 k-points): 7 s on 4 vCPUs (AMD EPYC).", "Our DFT code, r²SCAN DFPT Γ-point phonons, permittivity and Born charges with their ground state (8 atoms, 144 k-points, further k-points of its own for the field's response): 40 s on 16 vCPUs (AMD EPYC).", "pydefect, finite-size charge corrections, 15 runs: 2 s each on 4 vCPUs, summing to 30 s.", "Its runs, timed or not, include those on the perfect crystal, and the semilocal search for the defect's structures."]}}